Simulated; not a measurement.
{"formula": "Pd2PtB", "space_group": "Pmmn", "property": "Bader charges", "method": {"name": "r²SCAN, with Bader's analysis of the density", "program": "our DFT code", "known_error": "In our tests on over 100 crystals, our DFT code's and VASP's mean charges of an element differed by 0.01 e in the median, and by about 0.3 e at most, in perchlorates, where our DFT code's match a calculation with all the electrons."}, "notes": ["A Bader charge is not an oxidation state: in a salt it's usually smaller, and in an alloy it also counts how the atoms share the space.", "Our own script averages the atoms' charges, and gives any maximum of the density on a bond between two like atoms of a non-metal or metalloid to those atoms.", "Electrons between the atoms, as in an electride, count as an atom's unless the density has a maximum there.", "The values leave out spin–orbit coupling."], "values": {"mean_charges_e": {"Pd": -0.02, "Pt": -0.41, "B": 0.45}, "mean_basin_volumes_Å3": {"Pd": 14.9, "Pt": 17.2, "B": 6.1}}, "structure": {"origin_choice": 2, "cell": {"a": 2.822, "b": 7.751, "c": 4.853}, "sites": [["Pd", "4e", 0.25, 0.0714, 0.2418], ["Pt", "2a", 0.25, 0.25, 0.7498], ["B", "2b", 0.25, 0.75, 0.5729]], "relaxed_in": "r²SCAN", "starting_structure": "a calculated one from the Alexandria database"}, "ground_state": {"method": "r²SCAN", "program": "our DFT code", "energy_above_hull_meV_per_atom": 22, "magnetic_order": "none"}, "run_times": {"this_property": ["Our DFT code, r²SCAN single point with Bader charges (8 atoms, 840 k-points): 18 s on 4 vCPUs (AMD EPYC)."]}}